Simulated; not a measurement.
{"material": "amorphous SiO₂/largely crystalline HfO₂ with an oxide layer of 50% Ti and 50% U", "family": "dipole layers between amorphous silica and largely crystalline hafnia", "design": {"dopant": "U", "codopant": "Ti", "share": 50}, "added_cations_1e14_per_cm2": {"Ti": 3.63, "U": 3.63}, "method": "Learned potentials made this structure. NEP89 quenched the two films, and PET-MAD relaxed them, and then, with every mass set to 25 u, melted the middle of the stack at 5000 K, held it at 3200 K for 4.5 ps, cooled it to 1400 K in 9 ps and then to 100 K, and relaxed it. r²SCAN at 500 eV (PAW, Γ point, dipole correction) then relaxed it for up to 12 steps, towards 0.12 eV/Å. Atoms tagged 0 stayed where the potentials put them, and those tagged 2 moved as one body. The undoped stacks' and crystalline oxides' values were calculated beforehand in the DFT code, with the same PAW files. A threshold shift is the vacuum step of a blank, which is the same stack with a layer of HfO₂, less this stack's.", "check_against_measurements": "This method missed its check: for six elements, differences between mean shifts were 0.32 V off, where 0.25 was allowed and predicting no change gives 0.44. That supports a large change's direction, and not its size. The other quantities are unchecked. Measured with Ti alone, in other stacks: about +0.25 V for 1 nm of its oxide (Maeng et al., Applied Physics Letters 96, 082905, 2010). No measured shift was compared for U.", "limits": "There is no silicon channel, gate metal or fixed charge, and the layer was put at the interface by hand. The potentials have no explicit long-range electrostatics. PET-MAD's energies favour large dipoles more than r²SCAN's do, so it probably exaggerates differences between layers. The slab's free faces can set its gap. The melt's height is fixed by an assumed volume for each oxide, which the added thickness mostly repeats.", "note": "This is one small glass. Its step scatters from glass to glass by 0.6 to 1.2 V, depending on the layer, so only the mean of many is a prediction. A state's shares are as the DFT code divides it among the atoms, and another division would give other shares.", "zero_of_the_shifts": "The blank only adds HfO₂ to HfO₂, which should shift nothing, yet its vacuum step lies 0.26 ± 0.05 V from that of the stack with no layer, for an unknown cause. So the zero of these shifts is unsure by about that much, and those from the blank were mostly more negative than the measured ones. This layer's mean shift is negative from the blank and positive from the stack with no layer, so the calculation doesn't show which way it moves a threshold.", "threshold_shift_of_all_cells_V": {"mean": -0.193, "standard_error": 0.068, "cells": 116, "mean_from_the_stack_with_no_layer": 0.072}, "r2SCAN": {"vacuum_step_hafnia_less_silica_eV": -1.265, "slab_gap_eV": 1.411, "highest_filled_state_shares": {"Si": 0.0, "O": 0.95, "Hf": 0.05, "Ti": 0.0, "U": 0.0}, "lowest_empty_state_shares": {"Si": 0.0, "O": 0.11, "Hf": 0.01, "Ti": 0.01, "U": 0.88}, "threshold_shift_V": -0.154, "largest_force_left_eV_per_angstrom": 0.087, "dopants": {"Ti": {"effective_coordination_number": 4.51, "oxygen_bond_angstrom": 1.879, "share_of_its_oxygens_on_Si": 0.11, "share_of_its_oxygens_on_Hf": 0.72}, "U": {"effective_coordination_number": 5.13, "oxygen_bond_angstrom": 2.06, "share_of_its_oxygens_on_Si": 0.22, "share_of_its_oxygens_on_Hf": 0.65}}, "Si_O_Si_bridges": 44, "oxygens_on_one_Si": 8, "O_O_bonds": 0}, "structure_from_the_learned_potentials": {"cell_angstrom": [10.5, 10.5, 30.0], "elements": "Si O O Si Si Si Si O O Si Si O Si O O O O O O Si O O Si O O O O Si O Si O Si O O O O O O Si O O O Si O Si O Si Si O Si O Si Si O O Si O O O O O O O Si O Si O O O O O O O O O Hf Hf Hf O O O Hf O Hf O Hf O Hf Hf Hf O O O Hf O O Hf Hf O O Hf Hf O O O Hf O O Hf O O Hf O O O O O Hf Hf O O Hf O O Hf O O Hf Hf O O O O O O O O O O O Hf O O O O O O O Ti O O O O U O O U O O Ti O Ti Ti O O U O U O O O O", "tags": "0001100000110101011101100110010111110111010011111000110111100100101010101212122222122221221121121121212111221112112121221122122221112112112111221111111111111111111111111111", "positions_angstrom": [[0.76, 0.581, 6.042], [4.452, 4.374, 8.208], [8.65, 3.185, 6.931], [6.632, 4.409, 14.536], [9.269, 3.317, 10.376], [4.683, 7.5, 6.741], [5.706, 1.906, 6.134], [0.191, 9.733, 6.749], [2.17, 0.05, 5.389], [8.631, 1.666, 6.342], [7.488, 7.343, 10.996], [4.861, 8.084, 10.475], [9.533, 9.768, 7.891], [9.431, 1.83, 13.776], [4.379, 6.017, 6.128], [9.835, 3.955, 11.726], [1.183, 1.844, 6.967], [9.761, 1.759, 10.305], [7.688, 3.122, 10.528], [4.854, 1.04, 12.754], [5.341, 3.475, 5.87], [5.8, 10.144, 9.259], [5.434, 6.523, 13.152], [3.704, 10.429, 7.644], [3.813, 7.754, 8.097], [4.03, 1.649, 9.696], [0.933, 7.629, 12.616], [9.352, 4.511, 7.535], [2.787, 3.875, 6.231], [4.007, 9.172, 14.011], [4.206, 8.718, 5.751], [6.592, 3.39, 11.658], [10.292, 9.942, 9.291], [9.948, 5.562, 13.974], [7.247, 4.067, 13.024], [5.555, 4.259, 10.736], [7.197, 1.58, 5.592], [7.167, 8.949, 11.136], [4.223, 4.581, 9.875], [8.936, 7.124, 11.65], [8.646, 0.603, 7.584], [6.472, 6.518, 11.918], [1.56, 3.396, 7.178], [2.054, 3.38, 8.724], [3.558, 7.576, 9.703], [1.327, 3.579, 13.324], [1.694, 8.852, 11.876], [2.642, 2.447, 9.905], [2.31, 8.368, 10.415], [7.62, 7.162, 7.89], [9.89, 1.242, 5.349], [4.726, 0.668, 8.674], [5.698, 9.426, 10.693], [9.099, 9.344, 13.536], [8.622, 8.436, 7.887], [0.268, 0.508, 10.402], [7.303, 6.855, 9.453], [3.153, 3.684, 10.796], [4.981, 8.034, 13.406], [9.582, 4.357, 9.131], [0.354, 4.46, 6.9], [0.583, 10.039, 11.666], [4.675, 0.869, 5.415], [4.265, 4.461, 6.584], [6.085, 1.977, 12.279], [3.661, 10.243, 6.019], [3.504, 6.01, 9.999], [8.454, 5.859, 7.306], [6.27, 5.997, 14.454], [5.608, 1.663, 7.751], [10.286, 3.637, 15.549], [6.298, 7.531, 7.003], [7.22, 0.201, 19.166], [6.5, 1.66, 24.649], [7.599, 7.638, 18.448], [5.062, 1.659, 23.123], [2.757, 2.621, 17.495], [10.317, 5.155, 23.119], [6.174, 10.408, 22.836], [8.945, 5.153, 24.587], [3.648, 6.915, 22.644], [10.312, 1.659, 23.12], [9.634, 9.606, 18.547], [5.059, 8.66, 23.129], [3.646, 10.412, 22.641], [7.647, 10.408, 24.221], [8.906, 3.399, 22.636], [3.779, 6.921, 20.445], [7.65, 6.907, 24.221], [7.65, 3.404, 24.219], [0.235, 7.435, 15.617], [10.067, 7.131, 19.095], [3.688, 8.664, 24.601], [0.819, 5.401, 15.758], [7.627, 4.148, 15.771], [8.9, 6.909, 22.637], [6.043, 8.946, 19.329], [8.912, 10.337, 20.358], [1.248, 8.66, 24.648], [3.521, 8.731, 15.466], [2.397, 6.909, 24.226], [6.591, 0.941, 17.325], [6.183, 3.407, 22.828], [10.145, 5.116, 20.931], [4.267, 10.155, 19.234], [0.441, 5.295, 18.971], [0.933, 3.407, 22.828], [6.506, 5.155, 24.649], [8.571, 3.604, 20.541], [2.793, 2.823, 15.522], [4.467, 7.629, 18.644], [2.399, 3.407, 24.222], [9.487, 1.693, 20.865], [1.214, 0.015, 19.724], [0.926, 6.909, 22.835], [5.08, 8.408, 21.042], [0.924, 10.41, 22.835], [8.579, 7.002, 20.583], [2.395, 10.41, 24.225], [8.94, 8.659, 24.592], [5.254, 3.582, 14.689], [0.749, 0.201, 17.642], [3.69, 1.66, 24.597], [3.655, 3.406, 22.64], [3.682, 9.178, 17.368], [6.175, 6.91, 22.838], [1.253, 5.156, 24.648], [10.311, 8.66, 23.121], [5.066, 5.156, 23.124], [7.603, 8.747, 20.75], [9.466, 3.845, 18.774], [10.161, 8.695, 21.027], [8.896, 10.41, 22.634], [4.694, 5.185, 20.955], [2.904, 2.209, 19.636], [6.5, 8.658, 24.651], [1.631, 4.658, 17.484], [1.902, 6.52, 19.773], [1.248, 1.662, 24.65], [0.828, 2.13, 17.695], [3.08, 0.303, 20.574], [2.72, 0.49, 17.163], [3.694, 5.158, 24.593], [8.94, 1.654, 24.594], [4.83, 0.099, 14.091], [5.729, 9.6, 17.284], [4.843, 10.397, 11.61], [4.891, 1.552, 21.047], [9.004, 3.563, 16.886], [9.718, 5.689, 17.158], [4.999, 2.031, 17.765], [8.216, 7.744, 15.494], [7.337, 0.484, 15.433], [3.319, 3.847, 13.889], [4.262, 5.447, 12.835], [10.071, 10.204, 16.031], [9.622, 7.484, 13.623], [4.007, 4.251, 18.466], [2.532, 8.712, 20.805], [10.066, 3.517, 13.487], [6.824, 2.987, 19.75], [8.936, 0.349, 14.745], [1.112, 8.467, 19.734], [1.68, 8.672, 17.936], [2.78, 9.361, 12.953], [9.166, 7.825, 17.15], [3.589, 2.025, 12.864], [4.828, 3.184, 19.806], [8.384, 1.968, 17.24], [7.56, 5.388, 20.582], [1.69, 1.235, 10.243], [2.592, 5.458, 14.904]]}, "structure_after_r2SCAN": {"cell_angstrom": [10.5, 10.5, 30.0], "elements": "Si O O Si Si Si Si O O Si Si O Si O O O O O O Si O O Si O O O O Si O Si O Si O O O O O O Si O O O Si O Si O Si Si O Si O Si Si O O Si O O O O O O O Si O Si O O O O O O O O O Hf Hf Hf O O O Hf O Hf O Hf O Hf Hf Hf O O O Hf O O Hf Hf O O Hf Hf O O O Hf O O Hf O O Hf O O O O O Hf Hf O O Hf O O Hf O O Hf Hf O O O O O O O O O O O Hf O O O O O O O Ti O O O O U O O U O O Ti O Ti Ti O O U O U O O O O", "tags": "0001100000110101011101100110010111110111010011111000110111100100101010101212122222122221221121121121212111221112112121221122122221112112112111221111111111111111111111111111", "positions_angstrom": [[0.76, 0.581, 6.042], [4.452, 4.374, 8.208], [8.65, 3.185, 6.931], [6.65, 4.389, 14.585], [9.247, 3.322, 10.364], [4.683, 7.5, 6.741], [5.706, 1.906, 6.134], [0.191, 9.733, 6.749], [2.17, 0.05, 5.389], [8.631, 1.666, 6.342], [7.48, 7.396, 10.963], [4.832, 8.122, 10.533], [9.533, 9.768, 7.891], [9.361, 1.904, 13.821], [4.379, 6.017, 6.128], [9.824, 3.977, 11.699], [1.183, 1.844, 6.967], [9.695, 1.752, 10.302], [7.664, 3.167, 10.539], [4.837, 1.114, 12.758], [5.341, 3.475, 5.87], [5.789, 10.13, 9.238], [5.509, 6.606, 13.289], [3.704, 10.429, 7.644], [3.813, 7.754, 8.097], [4.0, 1.618, 9.704], [0.917, 7.663, 12.563], [9.352, 4.511, 7.535], [2.787, 3.875, 6.231], [3.951, 9.246, 14.015], [4.206, 8.718, 5.751], [6.593, 3.465, 11.684], [10.309, 9.969, 9.28], [9.918, 5.657, 13.829], [7.271, 4.119, 13.053], [5.571, 4.368, 10.773], [7.197, 1.58, 5.592], [7.181, 8.996, 11.081], [4.246, 4.62, 9.866], [8.993, 7.212, 11.504], [8.646, 0.603, 7.584], [6.577, 6.661, 12.069], [1.56, 3.396, 7.178], [2.054, 3.38, 8.724], [3.56, 7.602, 9.699], [1.315, 3.54, 13.26], [1.692, 8.87, 11.814], [2.645, 2.47, 9.914], [2.284, 8.395, 10.348], [7.62, 7.162, 7.89], [9.89, 1.242, 5.349], [4.726, 0.668, 8.674], [5.696, 9.461, 10.688], [8.938, 9.459, 13.414], [8.622, 8.436, 7.887], [0.248, 0.539, 10.403], [7.245, 6.854, 9.45], [3.192, 3.71, 10.783], [5.02, 8.093, 13.622], [9.582, 4.357, 9.131], [0.354, 4.46, 6.9], [0.573, 10.055, 11.655], [4.675, 0.869, 5.415], [4.265, 4.461, 6.584], [6.068, 2.068, 12.319], [3.661, 10.243, 6.019], [3.518, 6.039, 10.006], [8.454, 5.859, 7.306], [6.34, 5.996, 14.56], [5.608, 1.663, 7.751], [10.223, 3.874, 15.435], [6.298, 7.531, 7.003], [6.829, 0.486, 19.1], [6.139, 1.986, 24.571], [7.308, 8.008, 18.222], [4.701, 1.985, 23.045], [2.43, 2.932, 17.429], [9.957, 5.481, 23.041], [5.814, 10.734, 22.758], [8.584, 5.48, 24.509], [3.288, 7.241, 22.565], [9.951, 1.985, 23.042], [9.29, 9.894, 18.549], [4.699, 8.987, 23.05], [3.286, 10.738, 22.562], [7.287, 10.734, 24.143], [8.546, 3.725, 22.557], [3.433, 7.251, 20.387], [7.289, 7.233, 24.143], [7.29, 3.73, 24.141], [0.109, 7.673, 15.252], [9.728, 7.447, 19.075], [3.328, 8.99, 24.523], [0.668, 5.642, 15.642], [7.616, 3.994, 15.814], [8.54, 7.235, 22.558], [5.693, 9.226, 19.213], [8.487, 10.648, 20.324], [0.887, 8.986, 24.57], [3.269, 8.932, 15.431], [2.037, 7.235, 24.147], [6.298, 1.217, 17.236], [5.822, 3.734, 22.75], [9.802, 5.433, 20.827], [3.907, 10.448, 19.142], [0.167, 5.632, 18.892], [0.573, 3.733, 22.75], [6.145, 5.481, 24.57], [8.251, 3.914, 20.453], [2.777, 2.961, 15.496], [4.099, 7.943, 18.553], [2.038, 3.733, 24.144], [9.128, 2.007, 20.759], [0.888, 0.324, 19.612], [0.566, 7.235, 22.757], [4.724, 8.745, 20.946], [0.564, 10.736, 22.756], [8.249, 7.285, 20.525], [2.034, 10.736, 24.147], [8.58, 8.985, 24.513], [5.22, 3.618, 14.663], [0.333, 0.516, 17.595], [3.33, 1.986, 24.519], [3.295, 3.732, 22.561], [3.287, 9.473, 17.309], [5.814, 7.236, 22.759], [0.893, 5.482, 24.57], [9.951, 8.986, 23.043], [4.706, 5.482, 23.046], [7.235, 9.001, 20.637], [9.173, 4.159, 18.653], [9.798, 9.044, 20.961], [8.536, 10.736, 22.556], [4.365, 5.51, 20.86], [2.563, 2.498, 19.504], [6.14, 8.984, 24.573], [1.378, 4.852, 17.441], [1.58, 6.834, 19.689], [0.887, 1.988, 24.571], [0.382, 2.474, 17.452], [2.756, 0.595, 20.497], [2.294, 0.783, 17.128], [3.333, 5.484, 24.515], [8.58, 1.98, 24.516], [4.749, 0.18, 14.093], [5.343, 9.968, 17.185], [4.92, 10.464, 11.627], [4.531, 1.868, 20.959], [9.084, 3.392, 16.928], [9.708, 6.156, 17.065], [4.732, 2.343, 17.744], [8.033, 7.998, 15.462], [7.136, 0.724, 15.359], [3.281, 3.938, 13.83], [4.327, 5.562, 12.917], [9.757, 10.231, 16.006], [9.557, 7.594, 13.472], [3.717, 4.551, 18.38], [2.168, 9.029, 20.731], [10.055, 3.588, 13.465], [6.521, 3.256, 19.677], [8.699, 0.429, 14.634], [0.729, 8.801, 19.67], [1.228, 8.951, 17.82], [2.834, 9.351, 12.838], [8.961, 8.197, 17.069], [3.56, 2.089, 12.837], [4.511, 3.507, 19.736], [8.331, 1.868, 17.341], [7.223, 5.688, 20.464], [1.645, 1.326, 10.325], [2.469, 5.529, 14.824]]}, "run_times": ["melt and quench of 2 cells with the learned potential PET-MAD, 64 runs (172 atoms): 2,239 to 7,518 s each on 4 vCPUs (AMD EPYC, Intel Xeon).", "r²SCAN relaxation, 127 runs (172 atoms): 419 to 7,161 s each on 16 vCPUs (AMD EPYC, Intel Xeon).", "HSE06 single point, 3 runs (172 atoms): 728 to 854 s each on 16 vCPUs (AMD EPYC)."]}